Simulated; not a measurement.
{"formula": "Sc2Ga3", "space_group": "Fdd2", "property": "relaxed structure and formation energy", "method": {"name": "r²SCAN", "program": "dft", "known_error": "On alloys and other crystals with few anions or none in our tests, it missed measured formation enthalpies by 0.05 eV per atom and volumes by 1.5% on average. Its competing phases and elements may have used any of our builds. Put on one zero, their energies agreed within 0.13 meV per atom in nine of ten, but about one magnetic run in fifty ended in another state."}, "notes": ["A learned potential took the relaxation's first steps, and DFT finished it. No distortion of lower symmetry was looked for, except any that an order of spins or orbitals brings, so the crystal may be unstable against one.", "The hull is built from a list of measured and predicted phases of these elements, in the same method. Most of those were relaxed by a learned potential and then loosely by DFT, which in a few left the potential's cell as it was.", "In our tests the cohesive energies of 22 transition metals missed by 0.4 eV per atom on average, and a compound carries its elements' errors in proportion.", "The states at the Fermi level are averaged over about 0.1 eV.", "A label such as Ga1 counts that element's sites, in the structure's order.", "The formation energy is relative to hcp Sc (ferromagnetic in r²SCAN, unlike the real metal; the moments lower that metal by about 40 meV per Sc atom) and α-Ga.", "Our list of phases has no other structure of this formula, so none was compared."], "values": {"formation_energy_eV_per_atom": -0.642, "energy_above_hull_meV_per_atom": 19, "cohesive_energy_eV_per_atom": 3.96, "band_gap_eV": 0.0, "states_at_fermi_level_per_eV_per_atom": 0.65, "unenhanced_sommerfeld_coefficient_mJ_per_K2_per_mol_of_atoms": 1.52, "density_g_per_cm3": 5.43, "volume_Å3_per_atom": 18.29, "magnetic_order": "none", "dimensions_of_bonding": 3, "is_polar": true, "nearest_neighbours_Å": {"Ga–Ga": 2.6, "Sc–Ga": 2.84}, "neighbours": {"Sc": "9 Ga at 2.84 to 3.22 Å and 5 Sc (2 at 3.41, 2 at 3.42 and 1 at 3.69 Å)", "Ga1": "4 Ga (2 at 2.60 and 2 at 2.64 Å) and 6 Sc (2 at 2.87, 2 at 2.94 and 2 at 3.22 Å)", "Ga2": "4 Ga (1 at 2.60, 1 at 2.64 and 2 at 2.77 Å) and 6 Sc at 2.84 to 3.01 Å"}, "lowest_mixture_of_other_formulas": [{"formula": "Sc3Ga5", "space_group": "Pnma", "share_of_atoms": 0.8, "formation_energy_eV_per_atom": -0.655, "structure_is_from": "the Materials Project"}, {"formula": "ScGa", "space_group": "Cmcm", "share_of_atoms": 0.2, "formation_energy_eV_per_atom": -0.683, "structure_is_from": "the Materials Project"}], "energy_above_that_mixture_meV_per_atom": 19}, "structure": {"cell": {"a": 9.559, "b": 13.856, "c": 5.523}, "sites": [["Sc", "16b", 0.073, 0.1974, 0], ["Ga", "8a", 0, 0, 0.1488], ["Ga", "16b", 0.0676, 0.1175, 0.5073]], "relaxed_in": "r²SCAN", "before_relaxation": {"source": "a calculated one, made by putting other elements into a structure from the Materials Project or the Crystallography Open Database and relaxing it with the learned potential PET-OMat", "space_group": "Fdd2", "cell": {"a": 9.603, "b": 13.913, "c": 5.58}, "sites": [["Sc", "16b", 0.0708, 0.1964, 0], ["Ga", "8a", 0, 0, 0.1418], ["Ga", "16b", 0.0681, 0.1156, 0.5109]]}}, "notes_on_the_results": {"notes": ["The relaxed crystal is itself among the listed phases, one from OQMD.", "No lower state came from starting with parallel or opposed spins."]}, "run_times": {"relaxation_and_ground_state": ["r²SCAN single point, 6 runs (10 atoms): from 14 s (192 k-points, light settings) to 36 s (192 k-points, spin-polarised, light settings) on 4 vCPUs (AMD EPYC), summing to 2.7 min.", "r²SCAN single point, 5 runs (spin-polarised, light settings): from 13 s (10 atoms, 192 k-points) to 20 s (20 atoms, 96 k-points) on 16 vCPUs (AMD EPYC), summing to 84 s.", "r²SCAN relaxation (10 atoms, 245 k-points, 5 steps): 12 s on 16 vCPUs (AMD EPYC).", "r²SCAN single point with band energies (10 atoms, 245 k-points, bands at 195 k-points): 15 s on 16 vCPUs (AMD EPYC).", "Together these used 40 vCPU-minutes."]}}